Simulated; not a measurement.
{"formula": "Na2ZnHf2Se6", "space_group": "C2/m", "property": "spin–orbit splittings at the band edges", "method": {"name": "r²SCAN with spin–orbit coupling", "program": "dft", "known_error": "In our tests on 11 semiconductors with no atom heavier than tellurium, r²SCAN's split-off energies were typically 5% under the measured ones (in Carrier and Wei, arXiv:cond-mat/0403409), while its gaps are usually too narrow, and its spin splittings have had only one test against measurement (Sakano et al., arXiv:1205.3005)."}, "notes": ["The bands, and so the gap, were made self-consistent with spin–orbit coupling, with no atom moved.", "The crystal has an inversion, which with time reversal keeps every level twofold, so no band's spins are split.", "Coordinates of k are in the reciprocal axes of the conventional cell.", "The remaining notes are on the crystal's structure and ground state.", "The gap in r²SCAN+rVV10 is typically 20 to 30% too narrow, by our tests.", "With spin–orbit coupling a gap in r²SCAN+rVV10 is usually too narrow, so it needn't be nearer the real one than the gap without."], "values": {"r²SCAN_gap_without_the_coupling_eV": 1.35, "r²SCAN_gap_with_the_coupling_eV": 1.19, "valence_top_at": "Γ", "conduction_bottom_at": "near k = (0.33, 1, −0.33)", "valence_spin_splitting_meV": 0, "valence_spin_splitting_coefficient_α_eV_Å": 0, "conduction_spin_splitting_meV": 0, "conduction_spin_splitting_coefficient_α_eV_Å": 0}, "structure": {"cell": {"a": 6.58, "b": 11.554, "c": 7.278, "beta": 107.59}, "sites": [["Na", "4g", 0, 0.1636, 0], ["Zn", "2c", 0, 0, 0.5], ["Hf", "4h", 0, 0.3315, 0.5], ["Se", "4i", 0.2586, 0, 0.2874], ["Se", "8j", 0.2435, 0.1685, 0.7205]], "relaxed_in": "r²SCAN+rVV10", "starting_structure": "a calculated one from the Alexandria database"}, "ground_state": {"method": "r²SCAN+rVV10", "program": "dft", "energy_above_hull_meV_per_atom": 64, "magnetic_order": "none"}, "notes_on_the_results": {"notes": ["Without the coupling, neither edge is a threefold level that lies clear of the other bands, so no split-off energy is given."]}, "run_times": {"this_property": ["r²SCAN single point, 2 runs (11 atoms): 12 s (36 k-points) and 46 s (180 k-points) on 4 vCPUs (Intel Xeon).", "r²SCAN single point with band energies (11 atoms, 36 k-points, bands at 93 k-points): 6 s on 16 vCPUs (AMD EPYC).", "r²SCAN single point with band energies, 2 runs (11 atoms, 36 k-points): 18 s (bands at 30 k-points) and 26 s (bands at 43 k-points) on 4 vCPUs (Intel Xeon).", "r²SCAN+SOC single point with band energies (11 atoms, 36 k-points, with a search for the band edges over many further k-points): 18 s on 16 vCPUs (Intel Xeon).", "Together these used 13 vCPU-minutes."]}}